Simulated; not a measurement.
{"formula": "Sr2ZnNi2(PO4)4", "space_group": "P1", "property": "magnetic ground state among collinear orders", "method": {"name": "r²SCAN+U (U = 2.4 eV on Ni)", "program": "dft", "known_error": "On oxides and halides with a U in our tests, it told rightly whether a magnet has a net moment or is an antiferromagnet in 158 of 184, missed measured ordered moments by 0.3 μB on average, and gave an order to 10 of 11 that really have none. Its competing phases and elements may have used any of our builds. Put on one zero, their energies agreed within 0.13 meV per atom in nine of ten, but about one magnetic run in fifty ended in another state."}, "notes": ["The moments are spins alone, and a site's is that within a sphere whose radius is about 0.4 of its atom's shortest bond.", "A label such as Ni1 counts that element's sites, in the structure's order.", "In our tests on oxides, the gap in r²SCAN with a U missed measured ones by 0.5 eV on average, and was about as often too wide as too narrow."], "caution": "Some of these results are doubtful; see the notes after them.", "values": {"magnetic_order": "ferrimagnetic", "kind_of_order_is_decided_in_this_method": false, "net_moment_μB_per_formula_unit": 2.0, "magnetisation_T": 0.077, "site_moments_μB": {"Ni1": -1.19, "Ni2": 1.77, "O3": 0.04, "O4": 0.07, "O5": 0.37, "O6": 0.08, "O8": 0.12, "O9": 0.05, "O12": 0.05, "O13": 0.05, "O14": -0.03, "O15": 0.09, "O16": 0.2}, "list_of_orders": [{"order": "the ground state's order (spins opposed in all of the Ni1–Ni2 pairs at 3.07 Å, all at 4.48 Å, all at 4.59 Å and all at 7.58 Å)", "energy_meV_per_magnetic_atom": -1.0}, {"order": "spins opposed in none of the Ni1–Ni2 pairs at 3.07 Å, none at 4.48 Å, all at 4.59 Å and none at 7.58 Å", "energy_meV_per_magnetic_atom": -0.9}, {"order": "spins opposed in all of the Ni1–Ni2 pairs at 3.07 Å, all at 4.48 Å, all at 4.59 Å and none at 7.58 Å", "energy_meV_per_magnetic_atom": -0.8}, {"order": "spins opposed in none of the Ni1–Ni2 pairs at 3.07 Å, all at 4.48 Å, all at 4.59 Å and all at 7.58 Å", "energy_meV_per_magnetic_atom": -0.7}, {"order": "parallel spins", "energy_meV_per_magnetic_atom": 0}]}, "structure": {"cell": {"a": 5.432, "b": 6.932, "c": 9.017, "alpha": 110.42, "beta": 101.4, "gamma": 99.3}, "sites": [["Sr", "1a", 0, 0, 0], ["Sr", "1a", 0.5218, 0.4134, 0.8957], ["Zn", "1a", 0.7513, 0.6895, 0.5511], ["Ni", "1a", 0.1102, 0.3541, 0.3917], ["Ni", "1a", 0.4034, 0.0619, 0.5004], ["P", "1a", 0.1761, 0.6293, 0.1868], ["P", "1a", 0.3444, 0.7808, 0.7078], ["P", "1a", 0.6059, 0.2302, 0.2466], ["P", "1a", 0.9134, 0.1874, 0.6429], ["O", "1a", 0.0343, 0.2138, 0.8176], ["O", "1a", 0.0662, 0.7315, 0.7227], ["O", "1a", 0.1125, 0.4066, 0.1944], ["O", "1a", 0.1437, 0.2605, 0.5744], ["O", "1a", 0.1705, 0.7919, 0.3567], ["O", "1a", 0.3673, 0.6122, 0.5391], ["O", "1a", 0.3787, 0.1557, 0.3101], ["O", "1a", 0.4285, 0.6672, 0.1446], ["O", "1a", 0.4163, 0.0004, 0.7032], ["O", "1a", 0.5009, 0.195, 0.069], ["O", "1a", 0.5424, 0.7583, 0.8413], ["O", "1a", 0.7113, 0.3183, 0.6373], ["O", "1a", 0.7627, 0.957, 0.5241], ["O", "1a", 0.765, 0.4581, 0.365], ["O", "1a", 0.8298, 0.1129, 0.2611], ["O", "1a", 0.9599, 0.6588, 0.0655]], "relaxed_in": "r²SCAN+U (U = 2.4 eV on Ni)", "starting_structure": "a calculated one from the Materials Project"}, "ground_state": {"method": "r²SCAN+U", "program": "dft", "energy_above_hull_meV_per_atom": 92}, "notes_on_the_results": {"notes": ["A second start reached a lower form with another magnetic state, so the kind of order isn't decided.", "By their coarse meshes of k-points, the list's energies can be several meV off.", "Started from a learned potential's guess instead, DFT relaxes the crystal into another form, with space group P1 and 12.15 Å³ per atom, which is 6 meV per atom lower, and which the energy above the hull doesn't count. That form is antiferromagnetic, with moments of up to 1.72 μB within atomic spheres.", "The magnetic order is undecided, since the lowest states are too close to rank with confidence. One of them has opposed spins and no net moment, and the values are for another. Spins are opposed in all of the Ni1–Ni2 pairs at 3.07 Å.", "This is the lowest state found from 17 collinear starts. The list's distances and energies, per Ni, are from rougher runs with fewer k-points, on the structure relaxed from parallel spins. With the two compared states relaxed and with the full k-points, this state lies 1.4 meV per Ni below parallel spins. In the rougher runs, an opposed order at +1.0 meV per Ni has a gap in r²SCAN+U that is 0.09 eV wider than parallel spins'. The list leaves out further states, from −0.7 up.", "The electrons with a U may settle in several states, and this is the lowest that a search found in this cell."]}}